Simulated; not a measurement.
{"material": "ZnO with Cd on 25% of the cation sites, as a (0001) film at -1% biaxial strain", "series": ["ZnO with 12 X on cation sites, in a cell of 48 formula units, as a film at -1% strain: the element X changes", "ZnO with n Cd on cation sites, in a cell of 48 formula units, as a film at -1% strain: the number n changes", "ZnO with 12 Cd on cation sites, in a cell of 48 formula units, as a film: the strain changes"], "method": "Plane-wave PAW DFT in our DFT code, with static nuclei, in a neutral periodic cell of 48 formula units, Zn36Cd12O48. Structures were searched with the learned potential PET-MAD, which also proposed the steps, and relaxed on r²SCAN+rVV10's forces at the k-point (¼, ¼, ¼). Values in r²SCAN, PBEsol and LDA are each relaxed again in that functional, on its own lattice, and HSE06's are single points on the r²SCAN+rVV10 structures. Energies, gaps and charges are taken on four k-points that include Γ, after a search for lower electronic states, which also tries spin in the main method, and in the others if the gap is narrow. A gap is between the last filled and the first empty level there, a defect's included. The smooth cutoff is centred at 570 eV, or 510 eV in HSE06. The film is a bulk cell with no surfaces, whose plane is held at this strain from the same composition's stress-free wurtzite phase (positive is tensile). Its height is free. The cations are in one fixed quasi-random arrangement. Coordinations are Hoppe's effective ones, with their weighted bond lengths. The dopants' and vacancies' sites aren't searched again in the reversed state, so it can differ in energy. Uniform reversal is a climbing elastic band on which the columns of atoms along c are held in step. The atoms are otherwise free. A barrier is its top over the starting state. That top wasn't tested for a second unstable direction, so a lower way may lie beside it. The polarisation is half the charge that a reversal moves along c, by Berry phases. Those phases, and the images' and the reversed state's energies, are at (¼, ¼, ¼). The steepest slope is the field along c at which the band's own path would run downhill throughout. Nothing is relaxed in a field, so it only estimates the intrinsic coercive field. Real films switch by nuclei and moving walls, at lower fields. The free path holds no atoms, and its barrier depends on the cell's size. It was searched with PET-MAD, on which its way between the saddles rests. The other methods have only the saddle that is highest in the main one.", "known_errors": ["The checks against measurements give mean differences, for r²SCAN+rVV10 unless another method is named. Our marks were set beforehand. A value's is in brackets, and changes between compositions or stresses have to be within 50% of their size, with 80% going the right way.", "The polarisation, against the remanent one of AlScN, AlBN, AlYN, AlGdN, GaScN and ZnMgO films: 7% off on 15 values (mark 10%); the changes are 37% off; 6 of 6 go the right way. This met our marks.", "The steepest slope of a uniform reversal's energy against its polarisation, in stress-free cells, against alloy films' coercive fields: 4.0 times as large on 9 values (mark 50%). This missed our marks. In clamped AlScN it's 6 times. Films switch by nuclei and moving walls.", "That slope's relative changes, against those of coercive fields: the changes are 39% off; 12 of 14 go the right way. This met our marks.", "Barriers have no measured values. Other dopants weren't checked, nor the effects of vacancies.", "VASP's r²SCAN+rVV10 differs by 1% on 6 barriers (of 228 meV per formula unit on average).", "In undoped crystals, on 24 barriers (of 409 meV per formula unit on average), the differences from the RPA are 3% for r²SCAN+rVV10, 4% for r²SCAN, 8% for PBEsol, 4% for LDA and 2% for HSE06.", "The free path is searched twice, the second time harder, and the lower sound one is kept. ", "Our DFT code warns that the Berry phases' mesh is coarse, but 2×2×4 k-points changed 7 polarisations by 0.2% at most.", "Another quasi-random arrangement of the dopants changed 12 uniform barriers by 4% on average, and 19 meV per formula unit at most."], "starting_state": {"r²SCAN+rVV10": {"a_A": 3.286, "c_A": 5.367, "c_over_a": 1.633, "mean_u": 0.3763, "least_and_most_buckling_of_a_column_A": [0.48, 0.74], "volume_per_cation_site_A3": 25.1, "by_element": {"Zn": {"coordination": 4.0, "bond_A": 1.967, "bader_charge_e": 1.29}, "Cd": {"coordination": 4.0, "bond_A": 2.17, "bader_charge_e": 1.21}, "O": {"coordination": 3.8, "bond_A": 1.998, "bader_charge_e": -1.27}}, "mean_stress_in_the_plane_GPa": -1.7}, "gap_eV": {"r²SCAN+rVV10": 0.74, "HSE06": 1.99}}, "uniform_reversal": {"by the layered hexagonal structure": {"motion": "Each buckled layer flattens, and buckles the other way.", "barrier_meV_per_formula_unit": {"r²SCAN+rVV10": 250.8, "r²SCAN": 269.8, "PBEsol": 269.9, "LDA": 283.4, "HSE06": 346.2}, "polarisation_uC_per_cm2": {"r²SCAN+rVV10": 83.8, "r²SCAN": 83.1, "PBEsol": 84.1, "LDA": 86.7}, "steepest_slope_as_a_field_there_and_back_MV_per_cm": {"r²SCAN+rVV10": [44.5, 42.0], "r²SCAN": [36.0, 34.9], "PBEsol": [37.6, 36.2], "LDA": [44.9, 44.1]}, "reversed_state's_energy_meV_per_formula_unit": {"r²SCAN+rVV10": 0.9, "r²SCAN": 0.9, "PBEsol": 0.7, "LDA": 0.7}, "r²SCAN+rVV10": {"anions'_mean_travel_against_the_cations_A": 1.327, "effective_charge_of_an_anion_over_that_travel_e": -1.98, "images": {"charge_switched_uC_per_cm2": [0.0, 1.0, 3.2, 8.3, 19.3, 42.2, 83.3, 127.3, 149.9, 160.7, 165.2, 166.8, 167.5], "energy_meV_per_formula_unit": [0.0, 4.5, 21.1, 56.1, 116.9, 201.0, 252.2, 194.2, 108.3, 44.9, 14.7, 4.3, 0.9], "largest_force_left_eV_per_A": 0.08}}, "top": {"r²SCAN+rVV10": {"a_A": 3.286, "c_A": 4.704, "c_over_a": 1.432, "mean_u": 0.4995, "least_and_most_buckling_of_a_column_A": [0.0, 0.01], "volume_per_cation_site_A3": 22.0, "by_element": {"Zn": {"coordination": 3.6, "bond_A": 1.962, "bader_charge_e": 1.3}, "Cd": {"coordination": 4.6, "bond_A": 2.211, "bader_charge_e": 1.24}, "O": {"coordination": 3.6, "bond_A": 2.005, "bader_charge_e": -1.28}}, "mean_stress_in_the_plane_GPa": -12.4}, "gap_eV": {"r²SCAN+rVV10": 1.21, "HSE06": 2.26}}}}, "lowest_free_path_found": {"search": "PET-MAD relaxed 10 paths, towards 1 reversed state. The one that was kept, by its r²SCAN+rVV10 top, began as the route by the layered hexagonal structure, taken by single columns. It has 18 high summits in PET-MAD, of which r²SCAN+rVV10 refined 1.", "barrier_meV_per_formula_unit": {"r²SCAN+rVV10": 65.7, "r²SCAN": 60.0, "PBEsol": 57.7, "LDA": 65.2, "HSE06": 57.2}, "r²SCAN+rVV10": {"barrier_eV_per_cell": 3.15, "barrier_over_the_lowest_uniform_one": 0.26, "columns_at_the_top": {"under a fifth of the way": 7, "on their way": 1, "over four fifths of the way": 16}}, "top": {"r²SCAN+rVV10": {"a_A": 3.286, "c_A": 5.448, "c_over_a": 1.658, "mean_u": 0.5503, "least_and_most_buckling_of_a_column_A": [-0.77, 0.78], "volume_per_cation_site_A3": 25.48, "by_element": {"Zn": {"coordination": 3.9, "bond_A": 1.957, "bader_charge_e": 1.29}, "Cd": {"coordination": 4.0, "bond_A": 2.169, "bader_charge_e": 1.21}, "O": {"coordination": 3.7, "bond_A": 1.989, "bader_charge_e": -1.27}}, "mean_stress_in_the_plane_GPa": -3.1}, "gap_eV": {"r²SCAN+rVV10": 0.74, "HSE06": 1.99}}}, "changes": {"from": "ZnO with Cd on 25% of the cation sites, as a (0001) film at 0% biaxial strain", "the barrier to uniform reversal by the layered hexagonal structure, in meV per formula unit": {"r²SCAN+rVV10": 33.5, "r²SCAN": 43.1, "PBEsol": 44.0, "LDA": 41.5, "HSE06": 61.5, "methods_agree_on_the_sign": "yes"}, "the barrier on the lowest free path found, in meV per formula unit": {"r²SCAN+rVV10": 5.6, "r²SCAN": 5.7, "PBEsol": 5.5, "LDA": 5.6, "HSE06": 6.4, "methods_agree_on_the_sign": "yes"}, "the polarisation that reverses by the layered hexagonal structure, in μC/cm²": {"r²SCAN+rVV10": 4.7, "r²SCAN": 4.5, "PBEsol": 4.5, "LDA": 4.7, "methods_agree_on_the_sign": "yes"}}, "r²SCAN+rVV10_structure_at_the_top_by_the_layered_hexagonal_structure": {"cell_A": [[9.859, 0.0, 0.0], [0.0, 11.384, 0.0], [0.0, 0.0, 9.409]], "fractional_positions": {"Zn": "0.0477 0.0153 0.9718; 0.1081 0.2650 0.9723; 0.9596 0.1610 0.2215; 0.2156 0.4105 0.2224; 0.0330 0.0115 0.4669; 0.1202 0.2617 0.4672; 0.9470 0.1630 0.7176; 0.2047 0.4113 0.7170; 0.0436 0.5061 0.9586; 0.9503 0.6610 0.2275; 0.2022 0.9189 0.2171; 0.0401 0.5126 0.4796; 0.1126 0.7630 0.4698; 0.9383 0.6557 0.7151; 0.1960 0.9117 0.7228; 0.2902 0.1683 0.2224; 0.5521 0.4007 0.2156; 0.4688 0.2493 0.4702; 0.3766 0.5060 0.9680; 0.4618 0.7499 0.9599; 0.5396 0.9128 0.2188; 0.4623 0.7515 0.4788; 0.5500 0.9039 0.7194; 0.7871 0.2581 0.9729; 0.6283 0.1554 0.2200; 0.7110 0.0020 0.4684; 0.7910 0.2558 0.4647; 0.6303 0.1534 0.7166; 0.8892 0.4051 0.7178; 0.7279 0.5113 0.9758; 0.7846 0.7596 0.9716; 0.8794 0.9079 0.2289; 0.7203 0.5047 0.4605; 0.7853 0.7563 0.4673; 0.6349 0.6595 0.7208; 0.8838 0.9093 0.7091", "Cd": "0.0952 0.7574 0.9725; 0.3911 0.0089 0.9690; 0.4404 0.2660 0.9634; 0.3811 0.0034 0.4688; 0.2697 0.1547 0.7153; 0.5708 0.4060 0.7217; 0.2681 0.6578 0.2200; 0.3893 0.5047 0.4727; 0.2746 0.6627 0.7210; 0.7360 0.0079 0.9693; 0.9048 0.4065 0.2188; 0.6063 0.6558 0.2153", "O": "0.0324 0.0105 0.2178; 0.1241 0.2627 0.2172; 0.9633 0.1658 0.4689; 0.1928 0.4155 0.4684; 0.0338 0.0158 0.7204; 0.1013 0.2718 0.7221; 0.9538 0.1607 0.9698; 0.2035 0.4133 0.9704; 0.0688 0.5280 0.2146; 0.1001 0.7776 0.2302; 0.9560 0.6606 0.4660; 0.1869 0.9166 0.4766; 0.0424 0.5141 0.7231; 0.0947 0.7682 0.7113; 0.9280 0.6379 0.9761; 0.2008 0.9168 0.9626; 0.3645 0.0099 0.2202; 0.4683 0.2488 0.2244; 0.2930 0.1773 0.4586; 0.5648 0.3962 0.4627; 0.3711 0.9869 0.7172; 0.4677 0.2403 0.7079; 0.2646 0.1615 0.9785; 0.5493 0.4258 0.9735; 0.3830 0.4942 0.2145; 0.4434 0.7723 0.2225; 0.2894 0.6742 0.4723; 0.5575 0.8962 0.4730; 0.3700 0.4920 0.7263; 0.4741 0.7489 0.7155; 0.2996 0.6610 0.9684; 0.5572 0.8940 0.9644; 0.7025 0.9998 0.2227; 0.7952 0.2454 0.2235; 0.6354 0.1544 0.4667; 0.8784 0.4086 0.4746; 0.7090 0.0022 0.7147; 0.7893 0.2589 0.7138; 0.6284 0.1668 0.9691; 0.8792 0.4023 0.9618; 0.7114 0.4957 0.2167; 0.7950 0.7580 0.2276; 0.6292 0.6519 0.4746; 0.8718 0.9100 0.4680; 0.7411 0.5203 0.7191; 0.7925 0.7637 0.7109; 0.6328 0.6592 0.9612; 0.9022 0.8913 0.9694"}}, "run_times": ["one route's r²SCAN+rVV10 relaxations and elastic bands in our DFT code, with starts and steps from PET-MAD (96 atoms): 1,827 s on 8 vCPUs (AMD EPYC 9755).", "a search for paths with PET-MAD, and its r²SCAN+rVV10 saddles in our DFT code, 2 runs (96 atoms): 1,763 to 6,253 s each on 16 vCPUs (AMD EPYC 9755, Intel Xeon 6975P-C).", "r²SCAN+rVV10 single points in our DFT code, with a search for lower electronic states and Bader charges (96 atoms): 610 s on 8 vCPUs (AMD EPYC 9755).", "the phases, bands and saddle relaxed again in r²SCAN, in our DFT code, with steps from PET-MAD (96 atoms): 588 s on 8 vCPUs (AMD EPYC 9755).", "r²SCAN single points in our DFT code, with a search for lower electronic states (96 atoms): 104 s on 8 vCPUs (AMD EPYC 9755).", "the phases, bands and saddle relaxed again in PBEsol, in our DFT code, with steps from PET-MAD (96 atoms): 756 s on 8 vCPUs (AMD EPYC 9755).", "PBEsol single points in our DFT code, with a search for lower electronic states (96 atoms): 482 s on 8 vCPUs (AMD EPYC 9755).", "the phases, bands and saddle relaxed again in LDA, in our DFT code, with steps from PET-MAD (96 atoms): 603 s on 8 vCPUs (AMD EPYC 9755).", "LDA single points in our DFT code, with a search for lower electronic states (96 atoms): 341 s on 8 vCPUs (AMD EPYC 9755).", "HSE06 single points in our DFT code, with a search for lower electronic states (96 atoms): 61 s on one H100.", "r²SCAN+rVV10 single points in our DFT code, with a search for lower electronic states and Berry phases (96 atoms): 285 s on 8 vCPUs (AMD EPYC 9755).", "r²SCAN single points in our DFT code, with a search for lower electronic states and Berry phases (96 atoms): 255 s on 8 vCPUs (AMD EPYC 9755).", "PBEsol single points in our DFT code, with a search for lower electronic states and Berry phases (96 atoms): 223 s on 8 vCPUs (AMD EPYC 9755).", "LDA single points in our DFT code, with a search for lower electronic states and Berry phases (96 atoms): 175 s on 8 vCPUs (AMD EPYC 9755)."]}